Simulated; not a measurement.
{"material": "amorphous Zr₉₀Al₁₀ oxynitride with 35% N", "family": "amorphous high-κ oxides", "design": {"base": "Zr", "second": "Al", "second_percent": 10, "third": null, "third_percent": 0, "fourth": null, "fourth_percent": 0, "nitrogen": 35}, "nominal_atomic_percent": {"Al": 3.76, "N": 21.84, "O": 40.56, "Zr": 33.84}, "method": "One cell of this glass, which learned potentials quenched from the melt and DFT then relaxed. One cell's values scatter about the glass's. Springs kept the hot anions from pairing. So fast a quench leaves more disorder than a real glass has, and the composition may really crystallise or unmix. VASP then calculated the cells in r²SCAN+rVV10 at one k-point, without spin. A cell counts as relaxed if no force is over 0.15 eV/Å. A learned potential proposes how the ions follow a strain or a field, and directions in which it slides are pinned. That can leave one cell's modulus a fifth too high. The moduli are Voigt's averages, an upper bound. Neighbours are counted within 1.32 times the cation's usual distance to its three nearest anions, and their means are over the cations. The mean bond length averages each kind of bond's median. The formation energy is from the elements' crystals and molecules, whose runs had their own cutoff and k-meshes, with no correction. The electrons' responses are plain r²SCAN's. The spectrum is of independent electrons on a finer mesh, with the empty bands raised by HSE06's shift. Tauc's line is fitted where α is 30,000 to 200,000 per cm, and no gap is given where it ends well below the cells' lowest transitions. The index is at 633 nm, from ε∞ in a finite field, with that spectrum's dispersion.", "check_against_measurements": {"summary": "Against measurements on dense films and bulk glasses of oxides and oxynitrides, this method's mean error, and its root-mean-square error in a change, were: density 1% low and 5% (45 cases); Young's modulus 18% low and 21% (29 cases); index 1% high and 3% (34 cases); dielectric constant κ 3% low and 37% (76 cases); Tauc gap 13% low and 23% (31 cases, and 1 with no value). Over amorphous materials of all sorts, they were 1% high and 2% for 50 bond lengths, and 1% high and 13% for 53 coordination numbers. No formation energy or thermal conductivity was compared.", "properties": {"density": {"bar": "met", "least_change_taken_as_resolved": "12%"}, "Young's modulus": {"bar": "missed, with an error in a change of 21% (23% among films), against a bar of 11% and 64% for predicting no change", "least_change_taken_as_resolved": "26%"}, "refractive index": {"bar": "missed, with an error in a change of 4.1% among films, against a bar of 3.5% and 19% for predicting no change", "least_change_taken_as_resolved": "7%"}, "dielectric constant κ": {"bar": "missed, with an error in a change of 37% (45% among films), against a bar of 15% and 90% for predicting no change", "least_change_taken_as_resolved": "57%"}, "Tauc gap": {"bar": "missed, with an error in a change of 23%, against a bar of 9% and 39% for predicting no change", "least_change_taken_as_resolved": "26%"}, "mean bond length": {"bar": "missed, with an error in a change of 2.7% among films, against a bar of 2% and 22% for predicting no change", "least_change_taken_as_resolved": "4%"}, "mean coordination number": {"bar": "missed, with an error in a change of 13% (15% among films), against a bar of 10% and 69% for predicting no change", "least_change_taken_as_resolved": "17%"}}}, "known_limit": "In the comparison with measurements, five of nine films with much La or Zr had a calculated κ of 1.6 to 1.8 times the measured one, though two of LaLuO₃ had a third too little. So a rise in κ that comes from adding either may not be real.", "atoms_in_the_cell": {"Al": 4, "N": 22, "O": 41, "Zr": 34}, "density_g_per_cm3": 5.551, "youngs_modulus_gpa": 167.407, "mean_coordination": 6.132, "mean_bond_length_angstrom": 2.135, "formation_energy_ev_per_atom": -2.88, "bulk_modulus_gpa": 123.144, "shear_modulus_gpa": 65.731, "failures": [], "structure_from_the_learned_potential": {"cubic_cell_side_angstrom": 10.78, "positions_angstrom": {"Al": [[4.435, 0.862, 10.751], [2.583, 4.796, 5.72], [3.564, 1.802, 4.339], [9.432, 0.684, 6.928]], "N": [[0.055, 6.907, 9.61], [8.171, 7.97, 8.776], [6.185, 10.074, 8.497], [10.777, 1.1, 2.816], [4.874, 2.883, 1.091], [8.433, 7.989, 5.406], [9.635, 9.318, 2.932], [2.592, 1.022, 0.268], [9.687, 6.003, 3.973], [8.971, 8.79, 0.409], [2.519, 5.513, 3.967], [2.283, 4.039, 1.106], [0.605, 6.53, 1.815], [10.636, 1.687, 10.729], [2.579, 5.543, 9.672], [10.4, 3.696, 1.833], [8.357, 5.6, 0.375], [4.865, 5.68, 1.505], [4.757, 1.031, 5.774], [7.469, 3.494, 2.266], [10.682, 2.235, 7.161], [3.998, 8.236, 3.88]], "O": [[2.828, 0.15, 8.006], [4.25, 9.92, 10.232], [2.709, 8.236, 9.457], [4.826, 1.821, 9.279], [10.217, 4.252, 9.573], [4.477, 0.754, 3.073], [9.522, 5.712, 6.921], [10.186, 0.287, 5.298], [2.311, 2.714, 3.397], [5.459, 3.223, 7.21], [5.245, 8.981, 6.216], [7.98, 1.945, 7.233], [7.31, 2.903, 10.225], [1.276, 5.683, 6.487], [6.446, 9.521, 3.543], [6.089, 0.423, 0.532], [8.099, 10.306, 6.466], [3.363, 7.833, 1.222], [5.604, 6.116, 4.126], [10.32, 3.415, 4.734], [5.938, 7.948, 0.535], [6.446, 6.608, 6.457], [4.023, 5.343, 6.586], [1.802, 9.507, 2.275], [10.41, 10.659, 8.157], [7.717, 4.041, 5.358], [7.502, 1.3, 4.2], [8.344, 0.198, 9.905], [4.956, 3.101, 4.059], [0.59, 9.952, 10.417], [5.144, 7.275, 8.632], [5.197, 4.855, 9.763], [1.015, 8.15, 4.488], [0.221, 8.172, 7.361], [7.495, 7.058, 2.77], [2.347, 2.735, 8.754], [8.337, 1.228, 1.672], [7.667, 4.646, 8.179], [3.045, 7.929, 6.928], [2.643, 2.983, 5.929], [2.24, 0.483, 4.783]], "Zr": [[9.199, 3.156, 0.206], [1.695, 6.859, 8.155], [0.993, 1.14, 9.137], [4.471, 7.128, 5.616], [9.707, 10.666, 1.072], [3.825, 4.241, 2.6], [6.534, 4.527, 0.751], [0.814, 1.967, 5.362], [7.158, 8.616, 7.134], [5.769, 5.191, 7.823], [2.449, 9.585, 0.341], [10.388, 7.166, 5.687], [4.762, 10.068, 4.445], [3.779, 1.871, 7.444], [5.49, 7.45, 2.48], [8.295, 9.835, 4.388], [10.078, 8.849, 9.162], [0.645, 10.126, 3.791], [0.447, 4.927, 3.269], [3.497, 3.597, 10.261], [6.217, 1.694, 2.136], [7.657, 6.126, 4.642], [6.32, 2.432, 5.497], [7.054, 9.249, 10.278], [9.202, 3.771, 6.839], [4.191, 6.771, 10.39], [6.942, 1.279, 8.985], [1.295, 2.15, 1.556], [0.82, 5.32, 0.081], [2.218, 7.462, 2.96], [9.298, 7.29, 1.809], [8.925, 5.992, 9.244], [4.128, 9.276, 8.196], [9.054, 2.535, 3.209]]}}, "structure_relaxed_by_dft": {"cubic_cell_side_angstrom": 10.768, "positions_angstrom": {"Al": [[4.443, 0.859, 0.009], [2.562, 4.751, 5.718], [3.617, 1.826, 4.359], [9.422, 0.636, 6.899]], "N": [[0.048, 6.875, 9.575], [8.167, 7.956, 8.754], [6.188, 10.106, 8.457], [0.032, 1.194, 2.996], [4.878, 2.907, 1.117], [8.387, 7.949, 5.378], [9.577, 9.354, 2.884], [2.607, 1.008, 0.302], [9.657, 5.988, 3.96], [8.926, 8.816, 0.39], [2.529, 5.512, 3.973], [2.264, 4.031, 1.122], [0.589, 6.519, 1.797], [10.65, 1.68, 10.751], [2.588, 5.556, 9.681], [10.37, 3.697, 1.874], [8.409, 5.603, 0.371], [4.81, 5.7, 1.481], [4.762, 1.016, 5.804], [7.422, 3.594, 2.322], [10.712, 2.168, 7.119], [3.942, 8.209, 3.883]], "O": [[2.798, 0.166, 8.019], [4.279, 9.908, 10.212], [2.712, 8.233, 9.436], [4.811, 1.83, 9.308], [10.179, 4.203, 9.534], [4.532, 0.773, 3.088], [9.52, 5.692, 6.93], [10.239, 0.169, 5.349], [2.376, 2.704, 3.395], [5.483, 3.188, 7.234], [5.23, 8.951, 6.192], [8.002, 1.913, 7.232], [7.279, 2.953, 10.25], [1.269, 5.644, 6.492], [6.359, 9.455, 3.52], [6.098, 0.431, 0.557], [8.065, 10.287, 6.398], [3.412, 7.895, 1.237], [5.55, 6.085, 4.075], [10.413, 3.467, 4.777], [5.972, 7.902, 0.513], [6.42, 6.55, 6.402], [3.993, 5.304, 6.604], [1.735, 9.487, 2.242], [10.341, 10.638, 8.182], [7.842, 3.908, 5.236], [7.502, 1.268, 4.16], [8.3, 0.266, 9.958], [5.001, 3.102, 4.097], [0.562, 9.942, 10.417], [5.173, 7.31, 8.591], [5.198, 4.894, 9.754], [0.97, 8.107, 4.462], [0.243, 8.162, 7.338], [7.466, 7.006, 2.733], [2.344, 2.764, 8.759], [8.39, 1.387, 1.662], [7.653, 4.611, 8.115], [3.036, 7.93, 6.906], [2.661, 2.937, 5.895], [2.326, 0.418, 4.731]], "Zr": [[9.176, 3.131, 0.256], [1.713, 6.836, 8.124], [0.951, 1.166, 9.084], [4.437, 7.085, 5.597], [9.652, 10.682, 1.042], [3.87, 4.255, 2.632], [6.55, 4.602, 0.769], [0.848, 1.887, 5.249], [7.136, 8.584, 7.108], [5.756, 5.178, 7.813], [2.437, 9.6, 0.323], [10.33, 7.161, 5.699], [4.649, 10.058, 4.462], [3.761, 1.89, 7.465], [5.457, 7.481, 2.48], [8.21, 9.802, 4.345], [10.073, 8.818, 9.151], [0.607, 10.071, 3.794], [0.464, 4.95, 3.269], [3.501, 3.62, 10.28], [6.231, 1.734, 2.148], [7.631, 6.048, 4.575], [6.35, 2.355, 5.542], [7.009, 9.271, 10.258], [9.284, 3.717, 6.825], [4.206, 6.817, 10.369], [6.914, 1.332, 8.991], [1.305, 2.135, 1.6], [0.805, 5.309, 0.059], [2.198, 7.47, 2.928], [9.26, 7.278, 1.77], [8.904, 5.947, 9.174], [4.113, 9.289, 8.169], [9.0, 2.67, 3.304]]}}, "run_times": ["melt and quench on the learned potential PET-MAD-S 1.6 (with VASP's single points, to correct its pressure), 6 runs (96 to 101 atoms): 4,256 to 7,794 s each on 4 vCPUs (AMD EPYC, Intel Xeon).", "r²SCAN+rVV10 relaxation in VASP, 6 runs (96 to 101 atoms): 398 to 1,040 s each on 16 vCPUs (AMD EPYC, Intel Xeon).", "r²SCAN response to a field in VASP, 4 runs (96 to 101 atoms): 1,545 to 2,764 s each on 16 vCPUs (AMD EPYC, Intel Xeon).", "r²SCAN+rVV10 force constants in VASP, 4 runs (96 to 101 atoms): 500 to 803 s each on 16 vCPUs (AMD EPYC, Intel Xeon).", "r²SCAN+rVV10 elastic constants in VASP, 6 runs (96 to 101 atoms): 612 to 1,096 s each on 16 vCPUs (AMD EPYC, Intel Xeon).", "HSE06 levels in VASP, 4 runs (96 to 101 atoms): 222 to 673 s each on 16 vCPUs (AMD EPYC, Intel Xeon).", "r²SCAN optical spectrum in VASP, 4 runs (96 to 101 atoms): 769 to 1,023 s each on 16 vCPUs (AMD EPYC)."]}